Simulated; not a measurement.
{"fragment": "Al(N(CH3)2)2", "formula": "AlC4H12N2", "covered_by": "Al*, 12 in the cell, or 11.9 a nm²", "face": "RhAl(110)", "about": "Part of a network of reactions for the thermal atomic layer deposition of RhAl on itself. The slab was cut from the crystal at rev-vdW-DF2's lattice (a = 2.990 Å), and is 6.4 Å thick, with its lowest 50% of atoms held and Al and Rh outermost. In rev-vdW-DF2 it had the lowest surface energy of 8 endings of 5 low-index faces that aren't polar, each in its smallest cell, at chemical potentials midway between those of the film's equilibria with its two neighbouring solids. In rev-vdW-DF2's tests of this slab with Cl, CO and an adatom, a finer k-mesh than the energies' moved an energy of adsorption by up to 0.04 eV (2.3%), a wider cell (where the site was the same) by 0.009 eV (0.5%), and more held layers by 0.06 eV (3.7%), where the percentages are of those energies' mean size.", "method": "Plane-wave PAW DFT in our DFT code. rev-vdW-DF2 made the structures and vibrations, from starts that learned potentials proposed, and r²SCAN+rVV10, optB88-vdW and RPBE are single points on those structures. optB88-vdW is close kin to rev-vdW-DF2, so their agreement shows little. RPBE has no dispersion, so it binds large fragments too weakly, to the slab and to each other. A star marks what is adsorbed. Energies are electronic, with no zero-point energy unless they say so. PET-MAD ran with D3 dispersion. The slab is Al32Rh32, with its lowest 32 atoms held, in a cell of 1.01 nm² by 27.5 Å, with a dipole correction. Its k-mesh is 2×2 shifted for structures and 3×3 for energies, which are extrapolated from a Gaussian smearing of 0.2 eV. Each energy had a search for lower electronic states. rev-vdW-DF2's also tested for a magnet, and the other methods have spin only where it found one. In a bond or a structure the slab's atoms are marked (s) and the layer's (l), and z is from the slab's highest atom under the layer alone. Atoms count as bonded within 1.22 times the sum of their covalent radii plus 0.1 Å, and hollows of different stacking aren't told apart. Wavenumbers are with the slab held still, so by the reduced mass the stretch of a bond to one of its atoms is too low, by up to about half where that atom is much the lighter. The layer is held still too, so the stretch of a heavy atom's bond to one of its light atoms can be several times too low. The layer serves as the surface. Its atoms stay near their places in the lowest arrangement found in which all touch the slab, and none of the slab's moves by over about 1.8 Å. Each energy is taken against that layer alone. Whatever the equation names is added to the whole layer. Whether such a layer would form, or last at a process's temperature, isn't tested here.", "the_layer_alone_in_rev-vdW-DF2": {"copies_by_their_bonds": {"Al to 2 Al and 2 Rh": 8, "Al to 2 Al": 4}, "contacts_of_bonding_length_between_copies": {"Al–Al": 20}}, "known_errors": ["Against 9 binding energies of H, O and small molecules on Ru, Rh and Ir, derived from measurements, the mean absolute error was 0.33 eV (29% of the mean size) in rev-vdW-DF2, 0.49 (43%) in r²SCAN+rVV10, 0.33 (29%) in optB88-vdW and 0.29 (25%) in RPBE. In rev-vdW-DF2, all of them were too strong. RPBE's error is mostly that of NH₃ and two alkanes, which it binds too weakly or not at all. In rev-vdW-DF2, 7 differences between them of over 0.2 eV (0.61 on average) were 25% off, and 100% had the right sign. So rev-vdW-DF2 missed our pass mark (0.2 eV and 25%, with differences under 50% off and 85% right in sign). Trends between faces are barely tested. No measured case had a halogen, a precursor or a large ligand, or was on Mo or a compound.", "In all 26 whole reactions that were checked against tabulated enthalpies (of metal halides, carbonyls and RuO₄), all four methods put the way from the gaseous precursor to the film too far uphill, by a mean 1.6 to 1.9 eV a molecule (47% to 57% of the mean size). Their spread doesn't show this error, and how it's shared among the steps is unknown.", "That check is of clean faces. Among spectators only two values were checked, water's binding among O on Ru and CO's barrier to burning among O on Rh (with 0.44 of a layer, against the measured 0.5), and the mean absolute error was 0.18 eV (20% of the mean size) in rev-vdW-DF2, 0.33 (37%) in r²SCAN+rVV10, 0.18 (21%) in optB88-vdW and 0.27 (30%) in RPBE. These are too few for a pass.", "A lower arrangement may exist. A fragment that is no step's reactant has seldom had such a start.", "Of 161 random states and tops on covered faces, a search twice as long from another seed found one lower by over 0.1 eV for 29 (18%), by 1.12 eV at most, and only a higher one for 25. It found one for 1 of the 2 that had none.", "In 14 random cases with no spin in the narrower cells, VASP's r²SCAN+rVV10 gave the saddles' heights over their two ends within 0.008 eV of this program's on average (1.0% of their mean size), and 0.04 eV at worst."], "search": "The learned potential PET-MAD relaxed 112 starts, and then 96 changes to the lowest. Another learned potential relaxed the lowest again, with more starts. DFT relaxed 5 of the proposed structures.", "reaction": "Al(solid) + 4 CH4(g) + 2 NH3(g) → Al(N(CH3)2)2* + 5 H2(g)", "its_energy_eV": {"covered": {"rev-vdW-DF2": 1.29, "r²SCAN+rVV10": 1.65, "optB88-vdW": 0.95, "RPBE": 3.12, "range": "2.17 eV, 124% of their mean size (0.70 eV without RPBE)", "signs": "agree"}, "clean": {"rev-vdW-DF2": 0.88, "r²SCAN+rVV10": 1.25, "optB88-vdW": 0.57, "RPBE": 3.12}}, "rise_from_the_clean_face_eV": {"rev-vdW-DF2": 0.4, "r²SCAN+rVV10": 0.4, "optB88-vdW": 0.38, "RPBE": 0.0, "range": "0.40 eV, 136% of their mean size (0.02 eV without RPBE)", "signs": "too near zero to tell"}, "in_rev-vdW-DF2": {"bonded": "Al to 4 Al; N to 1 Al (×2)", "bonded_on_the_clean_face": "Al to 2 Al and 2 Rh; N to 1 Al (×2)", "bonds_to_the_slab_Å": {"Al1–Al(l)": [2.58, 2.58, 2.61, 2.61], "N6–Al(l)": [2.09], "N15–Al(l)": [2.08]}, "own_bonds_Å": {"Al1–N6": 1.92, "C2–N6": 1.48, "N6–C7": 1.48, "Al1–N15": 1.92, "C11–N15": 1.48, "N15–C16": 1.48}, "bader_charge_e": "not given, as its basins were doubtful", "work_function_eV": {"the_layer_alone": 4.58, "with_it": 3.25}, "wavenumbers_cm-1": "54 61 103 107 124 136 181 183 191 230 240 245 246 251 286 330 358 389 415 508 577 894 896 1025 1026 1079 1080 1107 1108 1137 1138 1214 1215 1386 1387 1410 1413 1422 1424 1436 1439 1440 1442 1454 1458 2890 2891 2894 2897 2942 2945 2949 2949 2990 2990 2991 2991", "structure_Å": "Al1 0.00 0.00 4.13; C2 2.44 -0.26 5.71; H3 2.09 0.03 6.71; H4 2.72 0.65 5.15; H5 3.35 -0.88 5.83; N6 1.40 -1.00 4.97; C7 1.03 -2.24 5.69; H8 1.91 -2.89 5.81; H9 0.27 -2.79 5.12; H10 0.62 -2.01 6.69; C11 -2.46 0.22 5.69; H12 -2.11 -0.09 6.69; H13 -2.72 -0.68 5.11; H14 -3.37 0.83 5.80; N15 -1.41 0.98 4.97; C16 -1.07 2.21 5.71; H17 -0.67 1.97 6.72; H18 -1.96 2.86 5.83; H19 -0.31 2.78 5.15; Al(l) 0.87 1.23 2.04; Al(l) 1.91 -1.35 2.98; Al(l) -0.87 -1.23 2.04; Al(l) -1.91 1.35 2.98"}, "run_times": ["a search for a fragment's layers with the learned potential PET-MAD (84 atoms): 952 s on 16 vCPUs (AMD EPYC).", "anneals by molecular dynamics, and relaxations with a learned potential, and not DFT (76 atoms): 121 s on one shared H100.", "relaxations with a learned potential, and not DFT, 2 runs (76 to 95 atoms): 1 to 37 s each on one shared H100.", "rev-vdW-DF2 relaxation of a slab in our DFT code, 10 runs (76 to 95 atoms): 30 to 357 s each on 16 vCPUs (AMD EPYC, Intel Xeon).", "rev-vdW-DF2 single point on a slab in our DFT code, with a search for lower electronic states, 5 runs (76 to 95 atoms): 19 to 234 s each on 16 vCPUs (AMD EPYC).", "a search for a fragment's poses with the learned potential PET-MAD (95 atoms): 1,116 s on 16 vCPUs (Intel Xeon).", "r²SCAN+rVV10 single point on a slab in our DFT code, with a search for lower electronic states, 2 runs (76 to 95 atoms): 127 to 290 s each on 16 vCPUs (AMD EPYC, Intel Xeon).", "optB88-vdW single point on a slab in our DFT code, with a search for lower electronic states, 2 runs (76 to 95 atoms): 65 to 207 s each on 16 vCPUs (AMD EPYC, Intel Xeon).", "RPBE single point on a slab in our DFT code, with a search for lower electronic states, 2 runs (76 to 95 atoms): 63 to 102 s each on 16 vCPUs (Intel Xeon).", "rev-vdW-DF2 force constants of an adsorbate by finite differences in our DFT code, 4 runs (95 atoms): 318 to 832 s each on 16 vCPUs (AMD EPYC, Intel Xeon)."]}